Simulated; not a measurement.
{"formula": "CuU3O10", "space_group": "P-1", "property": "electronic permittivity and Born charges", "method": {"name": "HSE06 perturbation theory, with the ions held, on the structure from r²SCAN, in its magnetic order", "program": "dft", "known_error": "In our tests of HSE06 on 15 magnetic insulators, beside four in which it gave no value or didn't finish, the electronic permittivity was typically 6% from the measured one, and no crystal's mean error was much over 10%, except in two compounds of Eu, whose values were 20 and 51% too high."}, "notes": ["The indices and the reflectance, at normal incidence, hold well below the gap and above the vibrations, and the polarisability is by Clausius and Mossotti's relation. A single permittivity is a mean over directions, and the single index and the reflectance follow from the mean electronic permittivity. The principal indices are listed lowest first, and the birefringence is their spread.", "Tensors have x along a and y in the plane of a and b, and a Born tensor is that of the atom at its site's listed position, with a row for each direction of the field. An element's sites are numbered in the structure's order.", "The structure's stability wasn't tested in HSE06.", "The values leave out spin–orbit coupling.", "The remaining notes are on the crystal's structure and ground state.", "With spin–orbit coupling a gap in r²SCAN is usually too narrow, so it needn't be nearer the real one than the gap without.", "r²SCAN can choose the wrong magnetic order, or give one to a crystal that really has none."], "caution": "Some of these results are doubtful; see the notes after them.", "values": {"electronic_permittivity": 4.26, "refractive_index": 2.06, "principal_refractive_indices": [1.98, 2.044, 2.166], "birefringence": 0.186, "reflectance_below_the_gap": 0.121, "electronic_polarisability_Å3_per_formula_unit": 25.6, "electronic_permittivity_tensor": [[4.21, -0.2, 0.26], [-0.2, 4.1, -0.08], [0.26, -0.08, 4.49]], "born_charges_e": [{"site": "Cu", "mean": 2.61, "tensor": [[2.39, -0.09, 0.09], [-0.38, 2.86, 0.12], [0.06, 0.36, 2.58]]}, {"site": "U1", "mean": 6.7, "tensor": [[6.96, -1.04, 0.93], [-0.94, 6.63, -0.82], [0.12, -0.28, 6.52]]}, {"site": "U2", "mean": 6.18, "tensor": [[6.3, 0.38, -0.17], [0.48, 5.52, -0.17], [0.25, -0.62, 6.72]]}, {"site": "O1", "mean": -2.23, "tensor": [[-1.97, 0.49, -1.42], [0.46, -1.43, 0.03], [-1.38, -0.01, -3.29]]}, {"site": "O2", "mean": -1.48, "tensor": [[-2.16, -1.11, 0.71], [-0.89, -1.34, 0.44], [0.35, 0.3, -0.93]]}, {"site": "O3", "mean": -2.43, "tensor": [[-1.75, 1.46, -0.24], [1.53, -3.59, -0.93], [-0.1, -0.89, -1.95]]}, {"site": "O4", "mean": -2.29, "tensor": [[-3.21, -1.59, 1.49], [-1.8, -1.79, 1.07], [2.0, 1.31, -1.88]]}, {"site": "O5", "mean": -2.4, "tensor": [[-1.88, 0.93, -0.87], [0.87, -2.1, -0.09], [-1.21, -0.13, -3.22]]}]}, "structure": {"cell": {"a": 5.608, "b": 5.62, "c": 7.59, "alpha": 71.04, "beta": 69.92, "gamma": 70.61}, "sites": [["Cu", "1a", 0, 0, 0], ["U", "1b", 0, 0, 0.5], ["U", "2i", 0.4547, 0.5445, 0.7701], ["O", "2i", 0.0821, 0.9274, 0.7492], ["O", "2i", 0.2392, 0.3296, 0.8619], ["O", "2i", 0.2909, 0.6869, 0.4689], ["O", "2i", 0.3141, 0.2346, 0.3521], ["O", "2i", 0.3061, 0.7019, 0.0363]], "relaxed_in": "r²SCAN", "starting_structure": "a calculated one from the Materials Project"}, "ground_state": {"method": "r²SCAN", "program": "dft", "energy_above_hull_meV_per_atom": 0, "magnetic_order": "antiferromagnetic"}, "notes_on_the_results": {"notes": ["Where the gap without exact exchange is narrow or closed, as it is here, HSE06's electronic permittivity can be far off.", "The remaining notes are on the crystal's structure and ground state.", "Without a U, the gap in r²SCAN of a compound with moments on an open d shell can be several times too narrow."]}, "run_times": {"this_property": ["HSE06 single point (28 atoms, 24 k-points, spin-polarised): 7.9 min on 16 vCPUs (AMD EPYC).", "HSE06 DFPT permittivity and Born charges with their ground state (28 atoms, 24 k-points, spin-polarised): 50 min on 32 vCPUs (Intel Xeon).", "Together these used 29 vCPU-hours."]}}